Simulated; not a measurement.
{"fragment": "RuO3(OH)", "formula": "RuHO4", "face": "RuAl(100)", "about": "Part of a network of reactions for the thermal atomic layer deposition of RuAl on itself. The slab was cut from the crystal at rev-vdW-DF2's lattice (a = 2.993 Å), and is 8.8 Å thick, with its lowest 57% of atoms held and Al outermost. In rev-vdW-DF2 it had the lowest surface energy of 8 endings of 5 low-index faces that aren't polar, each in its smallest cell, at chemical potentials midway between those of the film's equilibria with its two neighbouring solids. In rev-vdW-DF2's tests of this slab with Cl, CO and an adatom, a finer k-mesh than the energies' moved an energy of adsorption by up to 0.02 eV (0.9%), a wider cell (where the site was the same) by 0.02 eV (0.9%), and more held layers by 0.02 eV (1.2%), where the percentages are of those energies' mean size.", "method": "Plane-wave PAW DFT. rev-vdW-DF2 made the structures and vibrations, from starts that learned potentials proposed, and r²SCAN+rVV10, optB88-vdW and RPBE are single points on those structures. optB88-vdW is close kin to rev-vdW-DF2, so their agreement shows little, and RPBE has no dispersion, so it binds large fragments too weakly. A star marks what is adsorbed. Each fragment is alone in its cell on a clean face, where a film that grows is crowded and rough. Energies are electronic, with no zero-point energy unless they say so. The slab is Al48Ru36, with its lowest 48 atoms held, in a cell of 1.07 nm² by 25 Å, with a dipole correction. Its k-mesh is 2×2 shifted for structures and 3×3 for energies, which are extrapolated from a Gaussian smearing of 0.2 eV. Each energy had a search for lower electronic states. rev-vdW-DF2's also tested for a magnet, and the other methods have spin only where it found one. Free molecules and solids were relaxed in rev-vdW-DF2 too, in cells and meshes of their own, and each method has one cutoff for them and the slab. Atoms count as bonded within 1.22 times the sum of their covalent radii plus 0.1 Å, and hollows of different stacking aren't told apart. Wavenumbers are with the slab held still, so by the reduced mass the stretch of a bond to one of its atoms is too low, by up to about half where that atom is much the lighter.", "search": "The learned potential PET-MAD relaxed 112 starts, which were made by docking it at random sites. It then tried 96 changes to the lowest. Another learned potential relaxed 144 more starts. DFT relaxed 2 of the proposed structures.", "known_errors": ["Against 9 binding energies of H, O and small molecules on Ru, Rh and Ir, derived from measurements, the mean absolute error was 0.33 eV (29% of the mean size) in rev-vdW-DF2, 0.49 (43%) in r²SCAN+rVV10, 0.33 (29%) in optB88-vdW and 0.29 (25%) in RPBE. In rev-vdW-DF2, all of them were too strong. RPBE's error is mostly that of NH₃ and two alkanes, which it binds too weakly or not at all. In rev-vdW-DF2, 7 differences between them of over 0.2 eV (0.61 on average) were 25% off, and 100% had the right sign. So rev-vdW-DF2 missed our pass mark (0.2 eV and 25%, with differences under 50% off and 85% right in sign). Trends between faces are barely tested. No measured case had a halogen, a precursor or a large ligand, or was on Mo or a compound.", "In all 26 whole reactions that were checked against tabulated enthalpies (of metal halides, carbonyls and RuO₄), all four methods put the way from the gaseous precursor to the film too far uphill, by a mean 1.6 to 1.9 eV a molecule (47% to 57% of the mean size). Their spread doesn't show this error, and how it's shared among the steps is unknown.", "A random 75 early fragments were searched again, about three times as hard and from another seed. In rev-vdW-DF2 that found a state over 0.1 eV lower (3% of a mean formation energy) in 6 of them, by at most 0.8 eV. The larger ones among them had had about 50 to 65 starts on PET-MAD, where later ones have 112."], "first_starts_that_became_something_else_on_PET-MAD": {"RuO2(OH)* + O*": 13, "RuO3* + OH*": 10, "RuO2* + OH* + O*": 4}, "formation_energy_eV": {"reaction": "Ru(solid) + 4 H2O(g) → RuO3(OH)* + 3.5 H2(g)", "rev-vdW-DF2": -1.91, "r²SCAN+rVV10": -1.87, "optB88-vdW": -2.5, "RPBE": -0.96, "range": "1.54 eV, 85% of their mean size (0.63 eV without RPBE)", "signs": "agree"}, "in_rev-vdW-DF2": {"bonded": "Ru to 4 Al and 1 Ru; O to 1 Al (×4)", "bonds_to_the_slab_Å": {"Ru1–Al(s)": [2.68, 2.75, 2.77, 2.88], "Ru1–Ru(s)": [2.95], "O2–Al(s)": [1.8], "O4–Al(s)": [1.76], "O5–Al(s)": [1.78], "O6–Al(s)": [1.78]}, "own_bonds_Å": {"Ru1–O2": 2.23, "O2–H3": 0.97, "Ru1–O4": 1.88, "Ru1–O5": 1.9, "Ru1–O6": 1.88}, "bader_charge_e": -3.2, "bader_charges_e": {"Ru1": 1.13, "O2": -1.33, "H3": 0.56, "O4": -1.17, "O5": -1.22, "O6": -1.18}, "work_function_eV": {"clean": 3.36, "with_it": 4.69}, "d_band_centre_of_the_bonded_atoms_when_clean_eV": -1.24, "moment_of_the_cell_μB": 0.71, "largest_move_of_a_slab_atom_Å": 0.23, "poses_and_their_eV_above_it_on_the_structures_mesh": [["Ru to 2 Al and 1 Ru; O to 1 Al; O to 2 Al (×3)", 0.0], ["Ru to 4 Al and 1 Ru; O to 1 Al (×4)", 0.0]], "structure_Å": "Ru1 0.00 0.00 1.85; O2 -2.18 -0.45 1.99; H3 -2.16 -1.31 2.43; O4 1.84 0.34 1.90; O5 0.06 -1.89 1.95; O6 -0.62 1.77 1.94; Ru(s) -0.14 -0.05 -1.10; Al(s) 0.27 -2.22 0.21; Al(s) -0.61 2.11 0.19; Al(s) 2.05 0.38 0.15; Al(s) -2.30 -0.47 0.19"}, "run_times": ["a search for a fragment's poses with the learned potential PET-MAD (90 atoms): 617 s on 16 vCPUs (AMD EPYC).", "relaxations with a learned potential, and not DFT (90 atoms): 33 s on one shared H100.", "rev-vdW-DF2 relaxation of a slab, 3 runs (84 to 90 atoms): 28 to 168 s each on 16 vCPUs (AMD EPYC).", "rev-vdW-DF2 single point on a slab, with a search for lower electronic states, 4 runs (84 to 90 atoms): 19 to 305 s each on 16 vCPUs (AMD EPYC).", "r²SCAN+rVV10 single point on a slab, with a search for lower electronic states, 2 runs (84 to 90 atoms): 89 to 381 s each on 16 vCPUs (AMD EPYC).", "optB88-vdW single point on a slab, with a search for lower electronic states, 2 runs (84 to 90 atoms): 42 to 229 s each on 16 vCPUs (AMD EPYC).", "RPBE single point on a slab, with a search for lower electronic states, 2 runs (84 to 90 atoms): 21 to 227 s each on 16 vCPUs (AMD EPYC).", "rev-vdW-DF2 force constants of an adsorbate by finite differences in the DFT code (90 atoms): 1,046 s on 16 vCPUs (AMD EPYC)."]}